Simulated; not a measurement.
{"formula": "Rb3VO(CO3)(O2)2", "space_group": "Cm", "property": "Bader charges", "method": {"name": "r²SCAN, with Bader's analysis of the density", "program": "our DFT code", "known_error": "In our tests on over 100 crystals, our DFT code's and VASP's mean charges of an element differed by 0.01 e in the median, and by about 0.3 e at most, in perchlorates, where our DFT code's match a calculation with all the electrons."}, "notes": ["Sites are numbered by element in the order of the structure's list, and are given only where an element's atoms differ by 0.05 e or more.", "A Bader charge is not an oxidation state: in a salt it's usually smaller, and in an alloy it also counts how the atoms share the space.", "Our own script averages the atoms' charges, and gives any maximum of the density on a bond between two like atoms of a non-metal or metalloid to those atoms.", "The remaining notes are on the crystal's structure and ground state.", "In a chromate or an alkali metal's vanadate, the gap in r²SCAN can be too wide, as four were by 15 to 23% in our tests."], "values": {"mean_charges_e": {"Rb": 0.9, "V": 2.22, "C": 2.34, "O": -0.91}, "charges_of_unlike_sites_e": {"O1": -0.92, "O2": -1.32, "O3": -1.25, "O4": -1.33, "O5": -0.6, "O6": -0.62}, "mean_basin_volumes_Å3": {"Rb": 25.9, "V": 6.5, "C": 3.6, "O": 15.6}}, "structure": {"cell": {"a": 9.122, "b": 9.632, "c": 5.845, "beta": 122.93}, "sites": [["Rb", "2a", 0, 0, 0], ["Rb", "4b", 0.0328, 0.282, 0.5473], ["V", "2a", 0.4025, 0, 0.9114], ["C", "2a", 0.7346, 0, 0.252], ["O", "2a", 0.2982, 0, 0.581], ["O", "2a", 0.6387, 0, 0.3513], ["O", "2a", 0.6465, 0, 0.9827], ["O", "2a", 0.8986, 0, 0.3937], ["O", "4b", 0.2925, 0.1334, -0.0013], ["O", "4b", 0.4251, 0.199, 0.9722]], "relaxed_in": "r²SCAN", "starting_structure": "a calculated one from the Open Quantum Materials Database"}, "ground_state": {"method": "r²SCAN", "program": "our DFT code", "energy_above_hull_meV_per_atom": 51, "magnetic_order": "none"}, "run_times": {"this_property": ["Our DFT code, r²SCAN single point with Bader charges (13 atoms, 180 k-points): 46 s on 4 vCPUs (AMD EPYC)."]}}